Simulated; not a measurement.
{"formula": "Cu2O(SeO3)", "space_group": "P2_1/c", "property": "Bader charges", "method": {"name": "r²SCAN, with Bader's analysis of the density", "program": "our DFT code", "known_error": "In our tests on over 100 crystals, our DFT code's and VASP's mean charges of an element differed by 0.01 e in the median, and by about 0.3 e at most, in perchlorates, where our DFT code's match a calculation with all the electrons."}, "notes": ["Sites are numbered by element in the order of the structure's list, and are given only where an element's atoms differ by 0.05 e or more.", "A Bader charge is not an oxidation state: in a salt it's usually smaller, and in an alloy it also counts how the atoms share the space.", "Our own script averages the atoms' charges, and gives any maximum of the density on a bond between two like atoms of a non-metal or metalloid to those atoms.", "The remaining notes are on the crystal's structure and ground state.", "r²SCAN can choose the wrong magnetic order, or give one to a crystal that really has none."], "caution": "The crystal's structure or ground state is in some doubt; see the notes after the results.", "values": {"mean_charges_e": {"Cu": 1.19, "Se": 2.07, "O": -1.11}, "charges_of_unlike_sites_e": {"Cu1": 1.16, "Cu2": 1.16, "Cu3": 1.22}, "mean_basin_volumes_Å3": {"Cu": 11.1, "Se": 15.2, "O": 12.7}}, "structure": {"cell": {"a": 6.98, "b": 5.97, "c": 10.757, "beta": 128.04}, "sites": [["Cu", "2a", 0, 0, 0], ["Cu", "2b", 0.5, 0, 0], ["Cu", "4e", 0.0063, 0.2039, 0.2582], ["Se", "4e", 0.3334, 0.5769, 0.0972], ["O", "4e", 0.0884, 0.5626, 0.8974], ["O", "4e", 0.1526, 0.0331, 0.8996], ["O", "4e", 0.2357, 0.7162, 0.6551], ["O", "4e", 0.4534, 0.2142, 0.4022]], "relaxed_in": "r²SCAN", "starting_structure": "a calculated one from the Materials Project"}, "ground_state": {"method": "r²SCAN", "program": "our DFT code", "energy_above_hull_meV_per_atom": 0, "magnetic_order": "antiferromagnetic"}, "notes_on_the_results": {"notes": ["The remaining notes are on the crystal's structure and ground state.", "Without a U, the gap in r²SCAN of a compound with moments on an open d shell can be several times too narrow."]}, "run_times": {"this_property": ["Our DFT code, r²SCAN single point with Bader charges (28 atoms, 120 k-points, spin-polarised): 1.9 min on 16 vCPUs (AMD EPYC)."]}}